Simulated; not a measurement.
{"guest": "Zn", "face": "Cu(110)", "about": "Zn in place of Cu, from the face inwards. That bears on whether it gathers at the face of a growing film of Cu, or is buried in it.", "method": "Plane-wave PAW DFT in VASP 6.6.1, with its usual datasets at 450 eV. rev-vdW-DF2 made the structures, from the proposals of the learned potential PET-MAD. RPBE, BEEF-vdW and r²SCAN+rVV10 are single points on those, with all lengths scaled to each one's own lattice. The face is an ideal one, in a small cell with no other defect, and energies are electronic unless they say otherwise. The slab is Cu54, 10.1 Å thick with its lowest 18 atoms held, in a cell of 0.55 nm² by 23.7 Å. Its k-mesh is 3×3 for structures and 7×7 for energies, which are extrapolated from a Gaussian smearing of 0.2 eV, and have a dipole correction. The slab's runs have no spin, and each state was tested for a magnet from one start in rev-vdW-DF2. Against rev-vdW-DF2's, lengths are +2.0% in RPBE, +1.6% in BEEF-vdW, -1.0% in r²SCAN+rVV10. The guest is counted from solid Zn, and the atom that it replaces from solid Cu.", "search": "One Cu atom was replaced in each of 4 of its planes. At each site, PET-MAD relaxed 32 starts up to 1.5 Å off the site, and DFT the lowest one or two that stayed within 2.4 Å of it and left the other atoms on theirs. Any structure in which whole planes of the film had slid was set aside, even if lower, since these values are for the unfaulted film. The guest may be lower between the atoms, on top of the face, or where a neighbour has filled the site, none of which is sought here, and nor is any barrier.", "known_errors": ["Our check against measurements, mostly quoted ones, had only lone atoms in pure metals, with no halogen and only two on a lattice site. It added the interstitials' zero-point energies. For the deepest H's energy against the enthalpy of solution in the bulk, in 14 cases (H), rev-vdW-DF2 was off by a mean 0.11 eV (24% of their mean size), and by 21% in the changes between them, which met our mark. The first figure is 42% in RPBE, 52% in BEEF-vdW and 23% in r²SCAN+rVV10. For the face's state against the deepest, beside the enthalpy of segregation, in 15 cases (C, S, Si and H), rev-vdW-DF2 was off by a mean 0.29 eV (23% of their mean size), and by 56% in the changes between them, which missed our mark. The first figure is 25% in RPBE, 25% in BEEF-vdW and 30% in r²SCAN+rVV10. Those on a lattice site were off by 0.70 eV (50%) and 0.75 eV (79%), against measurements that we had marked beforehand as weak.", "In random samples, the differences between a case's states and tops moved by a mean 0.01 eV (1% of their mean size) and at most 0.10 eV, in 174 cases, with two more k-points each way in rev-vdW-DF2. Lone atoms' formation energies then moved by a mean 0.01 eV (1% of their mean size) and at most 0.14 eV, in 171 cases. The Bader charges' grid wasn't tested.", "Our DFT code, a second code with its own datasets, differed on the energies between states and tops by a mean 0.02 eV (1% of their mean size) and at most 0.14 eV, in 122 cases, and in r²SCAN+rVV10 by a mean 0.02 eV (1% of their mean size) and at most 0.15 eV, in 122 cases. It didn't repeat the formation energies.", "On lattice sites, a larger slab moved those differences in rev-vdW-DF2 by a mean 0.11 eV (13% of their mean size) and at most 0.53 eV, in 18 cases, and the formation energies by a mean 0.09 eV (5% of their mean size) and at most 0.59 eV, in 20 cases.", "Between the atoms, a larger slab moved those differences in rev-vdW-DF2 by a mean 0.08 eV (4% of their mean size) and at most 0.37 eV, in 9 cases, and the formation energies by a mean 0.05 eV (4% of their mean size) and at most 0.20 eV, in 9 cases.", "With three times the starts, on the same potential, 1 of 119 states and 1 of 15 tops were new or over 0.05 eV lower."], "sites": [{"site_under_the_outermost_atoms_Å": 0.0, "the_guest_lies": "in the site", "formation_energy_eV": {"rev-vdW-DF2": -0.56, "RPBE": -0.48, "BEEF-vdW": -0.49, "r²SCAN+rVV10": -0.59, "range": "0.11 eV, 21% of their mean size", "signs": "agree"}, "energy_over_that_at_3.7_Å_eV": {"rev-vdW-DF2": -0.35, "RPBE": -0.28, "BEEF-vdW": -0.29, "r²SCAN+rVV10": -0.34, "range": "0.07 eV, 22% of their mean size", "signs": "agree"}, "in_rev-vdW-DF2": {"move_off_the_site_Å": 0.11, "height_over_the_clean_face's_outermost_atoms_Å": 0.11, "nearest_neighbours_Å": {"Cu": [2.54, 2.54, 2.55, 2.55, 2.56, 2.56, 2.59]}, "bader_charge_e": 0.18, "largest_move_of_a_film_atom_Å": 0.01, "it_and_its_neighbours_Å": "Zn 0.00 0.00 0.11; Cu 1.27 1.81 -1.15; Cu -1.27 -1.81 -1.15; Cu 2.13 -0.60 -1.15; Cu -2.13 0.60 -1.15; Cu -0.85 2.41 0.01; Cu 0.85 -2.41 0.01; Cu 0.00 0.00 -2.49"}}, {"site_under_the_outermost_atoms_Å": 1.2, "the_guest_lies": "in the site", "formation_energy_eV": {"rev-vdW-DF2": -0.3, "RPBE": -0.28, "BEEF-vdW": -0.28, "r²SCAN+rVV10": -0.34, "range": "0.06 eV, 20% of their mean size", "signs": "agree"}, "energy_over_that_at_3.7_Å_eV": {"rev-vdW-DF2": -0.09, "RPBE": -0.07, "BEEF-vdW": -0.07, "r²SCAN+rVV10": -0.1, "range": "0.03 eV, of values near zero", "signs": "agree"}, "in_rev-vdW-DF2": {"move_off_the_site_Å": 0.11, "height_over_the_clean_face's_outermost_atoms_Å": -1.05, "nearest_neighbours_Å": {"Cu": [2.5, 2.5, 2.51, 2.51, 2.56, 2.56, 2.62, 2.63, 2.63, 2.63, 2.68]}, "bader_charge_e": 0.21, "largest_move_of_a_film_atom_Å": 0.07, "it_and_its_neighbours_Å": "Zn 0.00 0.00 -1.05; Cu 1.32 1.83 0.03; Cu -1.32 -1.83 0.03; Cu 2.18 -0.60 0.03; Cu -2.18 0.59 0.03; Cu -0.85 2.41 -1.11; Cu 0.85 -2.41 -1.11; Cu -1.27 -1.81 -2.46; Cu 2.13 -0.60 -2.46; Cu 1.27 1.81 -2.46; Cu -2.13 0.61 -2.46; Cu 0.00 0.00 -3.72"}}, {"site_under_the_outermost_atoms_Å": 2.5, "the_guest_lies": "in the site", "formation_energy_eV": {"rev-vdW-DF2": -0.24, "RPBE": -0.23, "BEEF-vdW": -0.23, "r²SCAN+rVV10": -0.28, "range": "0.05 eV, 20% of their mean size", "signs": "agree"}, "energy_over_that_at_3.7_Å_eV": {"rev-vdW-DF2": -0.03, "RPBE": -0.03, "BEEF-vdW": -0.03, "r²SCAN+rVV10": -0.03, "range": "0.00 eV, of values near zero", "signs": "too near zero to tell"}, "in_rev-vdW-DF2": {"move_off_the_site_Å": 0.01, "height_over_the_clean_face's_outermost_atoms_Å": -2.47, "nearest_neighbours_Å": {"Cu": [2.5, 2.56, 2.56, 2.56, 2.56, 2.56, 2.56, 2.56, 2.59, 2.59, 2.59, 2.59]}, "bader_charge_e": 0.24, "largest_move_of_a_film_atom_Å": 0.03, "it_and_its_neighbours_Å": "Zn 0.00 0.00 -2.47; Cu 0.00 0.00 0.03; Cu 1.28 1.81 -3.74; Cu -1.28 -1.81 -3.74; Cu 2.14 -0.61 -3.74; Cu -0.85 2.42 -2.46; Cu -2.14 0.61 -3.74; Cu 0.85 -2.42 -2.46; Cu 0.00 0.00 -5.03; Cu -1.28 -1.81 -1.13; Cu 1.28 1.81 -1.13; Cu 2.14 -0.61 -1.13; Cu -2.14 0.61 -1.13"}}, {"site_under_the_outermost_atoms_Å": 3.7, "the_guest_lies": "in the site", "formation_energy_eV": {"rev-vdW-DF2": -0.21, "RPBE": -0.21, "BEEF-vdW": -0.2, "r²SCAN+rVV10": -0.24, "range": "0.04 eV, 19% of their mean size", "signs": "agree"}, "in_rev-vdW-DF2": {"move_off_the_site_Å": 0.02, "height_over_the_clean_face's_outermost_atoms_Å": -3.72, "nearest_neighbours_Å": {"Cu": [2.56, 2.56, 2.56, 2.56, 2.56, 2.56, 2.57, 2.57, 2.57, 2.57, 2.58, 2.61]}, "bader_charge_e": 0.22, "largest_move_of_a_film_atom_Å": 0.04, "it_and_its_neighbours_Å": "Zn 0.00 0.00 -3.72; Cu 1.28 1.81 -2.45; Cu -1.28 -1.81 -2.45; Cu -2.14 0.60 -2.45; Cu 2.14 -0.61 -2.45; Cu -0.85 2.41 -3.73; Cu 0.85 -2.41 -3.73; Cu -1.28 -1.81 -5.02; Cu 1.28 1.81 -5.02; Cu 2.14 -0.60 -5.02; Cu -2.14 0.61 -5.02; Cu 0.00 0.00 -6.30; Cu 0.00 0.00 -1.12"}}], "run_times": ["rev-vdW-DF2 single points on a crystal at several volumes in VASP, 2 runs (1 to 2 atoms): 406 to 471 s each on 16 vCPUs (AMD EPYC).", "RPBE single points on a crystal at several volumes in VASP, 2 runs (1 to 2 atoms): 24 to 47 s each on 16 vCPUs (AMD EPYC).", "BEEF-vdW single points on a crystal at several volumes in VASP, 2 runs (1 to 2 atoms): 263 to 333 s each on 16 vCPUs (AMD EPYC, Intel Xeon).", "r²SCAN+rVV10 single points on a crystal at several volumes in VASP, 2 runs (1 to 2 atoms): 81 to 166 s each on 16 vCPUs (AMD EPYC).", "a search with the learned potential PET-MAD, 5 runs (54 atoms): 49 to 66 s each on 16 vCPUs (AMD EPYC).", "rev-vdW-DF2 relaxation of a slab in VASP, with the learned potential PET-MAD choosing the steps, 6 runs (54 atoms): 456 to 746 s each on 16 vCPUs (AMD EPYC, Intel Xeon).", "rev-vdW-DF2 single point on a slab in VASP, with Bader's charges by critic2, 5 runs (54 atoms): 1,143 to 1,448 s each on 16 vCPUs (AMD EPYC, Intel Xeon).", "RPBE, BEEF-vdW and r²SCAN+rVV10 single points on a slab in VASP, 5 runs (54 atoms): 5,051 to 8,436 s each on 16 vCPUs (AMD EPYC, Intel Xeon).", "rev-vdW-DF2 test for spin in VASP, 5 runs (54 atoms): 929 to 1,312 s each on 16 vCPUs (AMD EPYC)."]}